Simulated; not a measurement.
{"formula": "NaScS2", "space_group": "R-3m", "property": "phonon spectrum", "method": {"name": "harmonic phonons by finite displacements in r²SCAN", "program": "The DFT code for the forces and phonopy 4.13 for the interpolation, with our own scripts for the force constants and sums", "known_error": "In our tests of r²SCAN on insulators without moments, the highest optical frequency at Γ, without any longitudinal shift, was typically 1.3% from the measured one (91 crystals) and the entropy at 298 K 1.2% (62), with nine in ten within about 6 and 4%, but one soft polar mode was 30% too low."}, "notes": ["The force constants are from frozen waves at 8 distinct wavevectors, on a superlattice that is at least 15 Å across.", "The LO–TO splitting is from Born charges and ε∞ found by perturbation theory with r²SCAN.", "The optical frequencies at Γ are without the shift of the longitudinal modes.", "The sums over the modes are given whether or not the crystal survives to each temperature, and leave out anharmonicity and thermal expansion.", "An instability between the calculated wavevectors could be missed, as could a weak one to a uniform strain.", "The Debye temperature is that of a Debye spectrum with the same mean frequency, and can lie far from the usual one, which rests on the sound waves.", "The dispersion's lines are in the reciprocal axes of the conventional cell, and run from Γ up to the wave that doubles the primitive cell. A point with * is interpolated, which is least sure for the lowest branches, and can make a real mode imaginary. At ζ = 0 the longitudinal modes have their shift for that direction.", "Wavevectors q are in the reciprocal axes of the conventional cell.", "The remaining notes are on the crystal's structure and ground state.", "The gap in r²SCAN is typically 20 to 30% too narrow, by our tests."], "values": {"has_imaginary_modes": false, "highest_frequency_cm-1": 386, "optical_frequencies_at_gamma_cm-1": [145, 145, 202, 219, 219, 224, 224, 299, 345], "highest_longitudinal_frequency_at_gamma_cm-1": 386, "frequencies_at_zone_boundary_cm-1": {"q = (0, 0, 3/2)": [65, 65, 109, 123, 123, 200, 222, 222, 226, 226, 319, 385], "q = (0, 1/2, 1)": [124, 124, 157, 166, 171, 216, 226, 226, 234, 272, 301, 332], "q = (1/2, 0, 1/2)": [135, 144, 144, 167, 183, 209, 226, 227, 242, 267, 303, 319]}, "dispersion_cm-1": {"(ζ, 0, 0)": {"ζ = 0": [0, 0, 0, 145, 145, 202, 219, 219, 224, 299, 345, 377], "ζ = 3/8*": [127, 130, 142, 165, 174, 206, 226, 229, 248, 267, 286, 346], "ζ = 3/4": [86, 94, 139, 147, 171, 202, 220, 230, 249, 278, 310, 332], "ζ = 9/8*": [77, 78, 105, 126, 143, 193, 218, 229, 232, 273, 317, 367], "ζ = 3/2": [124, 124, 157, 166, 171, 216, 226, 226, 234, 272, 301, 332]}, "(ζ, ζ, 0)": {"ζ = 0": [0, 0, 0, 145, 145, 202, 219, 219, 224, 299, 345, 377], "ζ = 1/6*": [97, 117, 150, 153, 174, 183, 227, 229, 256, 284, 287, 350], "ζ = 1/4": [130, 149, 158, 161, 189, 216, 221, 243, 255, 277, 280, 316], "ζ = 1/3*": [146, 156, 157, 164, 212, 212, 237, 238, 247, 284, 284, 292], "ζ = 1/2": [124, 124, 157, 166, 171, 216, 226, 226, 234, 272, 301, 332]}, "(0, 0, ζ)": {"ζ = 0": [0, 0, 0, 145, 145, 219, 219, 224, 224, 251, 299, 386], "ζ = 3/8*": [23, 23, 37, 142, 142, 220, 220, 224, 224, 243, 304, 386], "ζ = 3/4*": [43, 43, 70, 134, 134, 222, 222, 224, 224, 226, 312, 385], "ζ = 9/8*": [59, 59, 97, 127, 127, 209, 222, 222, 226, 226, 317, 385], "ζ = 3/2": [65, 65, 109, 123, 123, 200, 222, 222, 226, 226, 319, 385]}}, "density_of_states": {"bin_width_cm-1": 20, "percent_of_modes": [0, 0, 1, 1, 3, 4, 9, 13, 8, 5, 7, 17, 7, 7, 8, 3, 3, 2, 1, 0]}, "mean_frequency_cm-1": 210, "mean_frequency_by_element_cm-1": {"Na": 164, "Sc": 209, "S": 234}, "debye_temperature_of_the_mean_frequency_K": 403, "widest_gap_cm-1": 0, "zero_point_energy_meV_per_atom": 39.0, "vibrational_free_energy_meV_per_atom": {"50 K": 39, "100 K": 37, "200 K": 23, "298 K": 0, "600 K": -115, "1000 K": -325}, "vibrational_entropy_J_per_K_mol_atoms": {"50 K": 1.4, "100 K": 6.9, "200 K": 18.7, "298 K": 27.4, "600 K": 44.0, "1000 K": 56.5}, "isochoric_heat_capacity_J_per_K_mol_atoms": {"50 K": 3.9, "100 K": 12.7, "200 K": 20.5, "298 K": 22.7, "600 K": 24.4, "1000 K": 24.7}, "isochoric_specific_heat_at_298_K_J_per_g_K": 0.689, "mean_on_site_force_constant_N_per_m": {"Na": 38, "Sc": 134, "S": 111}, "rms_displacement_along_one_axis_at_298_K_Å": {"Na": 0.121, "Sc": 0.085, "S": 0.085}, "rms_displacement_along_one_axis_at_0_K_Å": {"Na": 0.069, "Sc": 0.047, "S": 0.051}, "rms_displacement_by_axis_at_298_K_Å": {"Na": {"c": 0.114, "perpendicular to c": 0.125}, "Sc": {"c": 0.094, "perpendicular to c": 0.081}, "S": {"c": 0.087, "perpendicular to c": 0.083}}}, "structure": {"cell": {"a": 3.76, "c": 19.697}, "sites": [["Na", "3a", 0, 0, 0], ["Sc", "3b", 0, 0, 0.5], ["S", "6c", 0, 0, 0.2391]], "relaxed_in": "r²SCAN", "starting_structure": "a calculated one from the Materials Project"}, "ground_state": {"method": "r²SCAN", "program": "dft", "energy_above_hull_meV_per_atom": 0, "magnetic_order": "none"}, "notes_on_the_results": {"notes": ["The zone's boundary is listed only where a wave doubles the cell. The softest mode there has 51% of its kinetic energy on S and 49% on Sc, and moves the atoms mostly perpendicular to c. Sc moves furthest.", "The spectrum has no gap wider than 6 cm⁻¹."]}, "run_times": {"this_property": ["r²SCAN single point, 19 runs: from 5 s (4 atoms, 256 k-points) to 19 s (8 atoms, 128 k-points) on 4 vCPUs (AMD EPYC), summing to 4.8 min.", "r²SCAN single point, 15 runs (16 atoms, 64 k-points): 11 to 16 s each on 16 vCPUs (AMD EPYC), summing to 3.1 min.", "r²SCAN DFPT permittivity and Born charges with their ground state (4 atoms, 196 k-points, further k-points of its own for the field's response): 8 s on 4 vCPUs (Intel Xeon 6975P-C).", "phonopy, phonon spectrum and thermal properties from given force constants (4 atoms): 3 s on 4 vCPUs (Intel Xeon).", "phonopy, phonon density of states from given force constants (4 atoms): 1 s on 4 vCPUs (Intel Xeon).", "phonopy, phonon dispersion from given force constants (4 atoms): 2 s on 4 vCPUs (Intel Xeon).", "Together these used 70 vCPU-minutes."]}}